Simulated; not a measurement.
{"formula": "MgAlF5·2H2O", "space_group": "Imma", "property": "refractive index and optical absorption", "method": {"name": "r²SCAN by independent particles, moved to HSE06's gap, without excitons, local fields, phonons or spin–orbit coupling", "program": "dft", "known_error": "In our tests on 54 crystals with direct gaps over 1.2 eV, it missed the refractive index measured below the gap by 3% on average, while Abbe numbers were about a quarter too high, and absorption near the edge was often only half the measured."}, "notes": ["The onsets share the error of HSE06's gap. In our tests on 19 crystals other than halides to which it gave over 6 eV, HSE06 missed the measured gap, mostly an edge of absorption, by 0.65 eV on average, and was usually too narrow.", "The remaining notes are on the crystal's structure and ground state.", "The gap in r²SCAN is typically 20 to 30% too narrow, by our tests."], "structure": {"cell": {"a": 7.101, "b": 10.251, "c": 6.545}, "sites": [["Mg", "4a", 0, 0, 0], ["Al", "4c", 0.25, 0.25, 0.25], ["O", "8h", 0, 0.0722, 0.7062], ["H", "16j", 0.1081, 0.0927, 0.6216], ["F", "4e", 0, 0.25, 0.324], ["F", "16j", 0.2044, 0.1259, 0.0625]], "relaxed_in": "r²SCAN", "starting_structure": "a measured one from the Crystallography Open Database"}, "values": {"refractive_index_at_long_wavelengths": 1.39, "electronic_permittivity": 1.92, "refractive_index_at_589_nm": 1.39, "refractive_index_at_589_nm_by_polarisation": {"along a": 1.41, "along b": 1.37, "along c": 1.39}, "birefringence_at_long_wavelengths": 0.036, "birefringence_at_589_nm": 0.036, "abbe_number": 120, "onset_of_direct_absorption_at_1_per_μm_eV": 8.44, "onset_above_band_gap_eV": 0.21, "onset_of_direct_absorption_at_10_per_μm_eV": 10.14, "direct_absorption_at_589_nm_per_μm": 0, "efficiency_of_an_ideal_solar_cell_0.5_μm_thick_by_direct_absorption_percent": 0.0}, "ground_state": {"method": "r²SCAN", "program": "dft", "energy_above_hull_meV_per_atom": 0, "magnetic_order": "none"}, "notes_on_the_results": {"notes": ["Every transition is moved up by 1.34 eV, which makes the least direct gap 8.35 eV, as in HSE06. The band gap in HSE06 is 8.23 eV, and without phonons nothing is absorbed between the two.", "The transition across r²SCAN's least direct gap, at Γ, is allowed: its Kane energy 2|p|²/m is 1.02 eV, as a mean over polarisations (0.00 along a, 3.1 along b and 0.00 along c).", "Some polarisation reaches 1 per μm at 8.36 eV, and at 9.98 eV all of them do, a spread of 1.61 eV. By axis, it is first reached at 9.98 eV along a, 8.36 eV along b and 8.97 eV along c."]}, "run_times": {"this_property": ["HSE06 single point with band energies (26 atoms, 3×3×3 k-mesh, bands at 6 k-points): 20 s on 16 vCPUs (AMD EPYC).", "r²SCAN single point with independent-particle optics, 2 runs (26 atoms, 72 k-points): 17 s (1 k-point for the optics, 48 empty bands) and 2.4 min (68 empty bands) on 4 vCPUs (AMD EPYC).", "Together these used 16 vCPU-minutes."]}}